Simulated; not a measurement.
{"formula": "Cr", "space_group": "Im-3m", "property": "the elastic constants, and the bulk, shear and Young's moduli", "method": {"name": "small strains, starting from the crystal as relaxed in revTPSS", "program": "VASP 6.6.1", "run_in": "revTPSS", "as_run": ["VASP strained the relaxed crystal, in revTPSS."], "in_general": "The cell is strained slightly along each independent direction, its atoms are relaxed, and the elastic constants are read from the stresses, in the ground state's own method and magnetic order. The moduli are Hill's means for a dense polycrystal at 0 K. They say how a perfect crystal gives at first, and nothing of when it yields or breaks. Our DFT code, VASP or ABINIT gives the forces and stresses, and our own scripts fit the constants to them. Outside our DFT code they also relax the atoms, and they correct VASP's stress for its cutoff."}, "notes": ["VASP strained the relaxed crystal, in revTPSS."], "caution": "Some of these results are doubtful; see the notes after them.", "values": {"bulk_modulus_in_GPa": null, "shear_modulus_in_GPa": null, "Young's_modulus_in_GPa": null}, "structure": {"cell": {"a": 2.846}, "sites": [["Cr", "2a", 0, 0, 0]], "relaxed_in": "revTPSS", "starting_structure": "a measured one from the Crystallography Open Database"}, "notes_on_the_results": {"notes": ["Stiffness: no reliable result. A strained cell lies 3.3 meV per atom lower than it would if its stress were linear in the strain, so the stresses give no reliable elastic constants. That can happen where a strain lets an open shell's orbitals or spins settle into another state, or where the crystal is near an instability.", "A linear fit to the stresses all the same gives, in GPa, C₁₁ = 474, C₁₂ = 66.1, C₄₄ = 114 (atoms relaxed under strains of about 2%). Hill's mean of those gives a bulk modulus of 202 GPa and a shear modulus of 144 GPa. These numbers may be far off, and don't count as results."]}, "run_times": {"this_calculation": ["The learned potential PET-OMat, finite-difference Hessian to precondition DFT's relaxation, 3 runs (2 atoms): 1 s each on 4 vCPUs (AMD EPYC), summing to 3 s.", "VASP, revTPSS relaxation in a fixed cell for the elastic constants, 2 runs (2 atoms, 29×29×29 k-mesh, spin-polarised, 1 step): 15 to 72 min each on 32 vCPUs (AMD EPYC).", "VASP, revTPSS relaxation in a fixed cell for the elastic constants (2 atoms, 29×29×29 k-mesh, spin-polarised, 1 step): 94 s on 16 vCPUs (AMD EPYC).", "Together these used 47 vCPU-hours."]}}